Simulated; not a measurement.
{"formula": "Cd4ZnSe5", "space_group": "R3m", "property": "point defect", "of": {"defect": "Se vacancy", "site": ["Se", "3a", 0, 0, 0.4523]}, "method": {"name": "DD-RSH-CAM supercell at one k-point, with the atoms held where r²SCAN+rVV10 left them after a search in PBEsol, and corrected for its size", "program": "VASP 6.6.1, with our DFT code for the band gap and the permittivities, and pydefect 0.10.1 for the correction", "known_error": "Seven anion vacancies' levels were 0.2 eV from measured ones on average."}, "notes": ["Charges from +2 to 0 were calculated, in a supercell of 70 atoms whose images lie 11.2 Å apart. There, at one mean-value k-point, away from Γ, VASP relaxed nine defect structures with PBEsol, and then, with r²SCAN+rVV10, the best at each charge that the defect held. A relaxation stops, often at its first step in the second functional, once it is predicted to gain under 4 meV more in the first or 8 meV in the second, and that gain is counted. One that runs out of steps may have up to 50 meV left. The size correction (after Kumagai and Oba) uses a static permittivity of 9.7 to 10.1 by axis. Of three sites it is on the one that is lowest at a charge of +2, by 0.16 and 0.18 eV in PBEsol. Its other charges were started only there, and on another site its levels may differ. Of the five sites that Se has, only three were calculated.", "Only the nearest neighbours are listed, so longer bonds may be left out."], "caution": "Some of these results are doubtful; see the notes after them.", "structure": {"cell": {"a": 4.24, "c": 52.336}, "sites": [["Cd", "3a", 0, 0, 0], ["Cd", "3a", 0, 0, 0.1965], ["Cd", "3a", 0, 0, 0.4018], ["Cd", "3a", 0, 0, 0.5983], ["Zn", "3a", 0, 0, 0.7986], ["Se", "3a", 0, 0, 0.0503], ["Se", "3a", 0, 0, 0.2468], ["Se", "3a", 0, 0, 0.4523], ["Se", "3a", 0, 0, 0.6485], ["Se", "3a", 0, 0, 0.8452]], "relaxed_in": "r²SCAN+rVV10", "starting_structure": "a calculated one from the Alexandria database"}, "values": {"host_band_gap_eV": 2.08, "stable_charges": [2, 0], "further_charges_may_be_stable": true, "transition_levels": [{"charges": "+2/0", "above_valence_band_eV": 1.7, "below_conduction_band_eV": 0.38}]}, "ground_state": {"method": "r²SCAN+rVV10", "program": "our DFT code", "energy_above_hull_meV_per_atom": 18, "magnetic_order": "none"}, "notes_on_the_results": {"notes": ["VASP then ran DD-RSH-CAM on three of the defect's structures and on the perfect cell, with the atoms held. Those are the states that were stable in r²SCAN or might become so, and the hybrid hasn't tested any other charge. The valence-band top is the perfect cell's highest level, moved by r²SCAN's step from its k-point to the true top, and the gap of 2.1 eV is DD-RSH-CAM's by our DFT code. DD-RSH-CAM's share of exact exchange falls from 100% at short range to 15% at long range, which is the inverse of the crystal's electronic permittivity, and is half way between at 0.4 Å.", "As the Fermi level rises through the gap, the defect's charge seems to go from +2 to 0. (+2/0) lies 1.70 eV above the valence-band top and 0.38 eV below the conduction-band bottom. It takes more than one electron at once (negative U), and there the charge +1 lies 0.31 eV higher by a hydrogen-like estimate. No negative state was found to be stable in the gap.", "Counting from the valence-band top, the study from r²SCAN+rVV10's energies, in HSE06's gap of 1.6 eV, has (+2/0) at 1.10 eV. That puts (+2/0) 0.47 eV below HSE06's conduction-band bottom.", "At a charge of +2, its 3 nearest Zn (at first 2.54 Å away) move about 0.8 Å outwards, and its nearest Cd (at first 2.64 Å away) moves about 0.7 Å outwards. At a charge of 0, one Cd atom nearby moves 1.1 Å towards the site, and then has 1 Zn at 2.62 Å and 3 Se at 2.78 to 3.01 Å.", "No run was made at a negative charge, since the search stops where PBEsol shows no level of the defect's own for more electrons, so such a state isn't ruled out.", "The study in r²SCAN has these doubts, which the hybrid hasn't tested. A separate search, for the crystal's doping limits, found this defect lower, with a formation energy at the valence-band top of 3.04 eV at a charge of −1, though perhaps on another site. So a stable charge or a level may be missing or wrong here.", "The remaining notes are on the crystal's structure and ground state.", "At its size, the gap in r²SCAN+rVV10 is typically 20 to 40% too narrow, by our tests, and can be under half the real one."]}, "run_times": {"this_property": ["Our DFT code, r²SCAN DFPT permittivity and Born charges with their ground state (10 atoms, 100 k-points, 675-point k-mesh for the density and further k-points of its own for the field's response): 94 s on 16 vCPUs (AMD EPYC).", "Our DFT code, RPA@r²SCAN dielectric matrix at one q-point with its ground state (10 atoms, 4 k-points, 1,133 empty bands, 150 eV screening cutoff): 37 s on 16 vCPUs (Intel Xeon).", "Our DFT code, DD-RSH-CAM single point (10 atoms, 64 k-points): 98 s on 16 vCPUs (Intel Xeon).", "Our DFT code, r²SCAN single point, 2 runs (10 atoms): 15 s (49 k-points) and 31 s (169 k-points) on 4 vCPUs (AMD EPYC).", "Our DFT code, r²SCAN single point with band energies, 2 runs (10 atoms, 49 k-points): 15 s (bands at 3 k-points) and 25 s (bands at 28 k-points) on 4 vCPUs (AMD EPYC).", "Our DFT code, HSE06 single point (10 atoms, 64 k-points): 83 s on 16 vCPUs (Intel Xeon).", "Our DFT code, r²SCAN single point with band energies (10 atoms, 100 k-points, bands at 4 k-points): 15 s on 4 vCPUs (Intel Xeon 6975P-C).", "Our DFT code, r²SCAN DFPT Γ-point phonons, permittivity and Born charges with their ground state (10 atoms, 100 k-points, 200-point k-mesh for the density and further k-points of its own for the field's response): 6.9 min on 4 vCPUs (Intel Xeon Platinum 8488C).", "pydefect, finite-size charge corrections, 10 runs: 1 to 3 s each on 4 vCPUs (AMD EPYC), summing to 21 s.", "Its runs, timed or not, include those on the perfect crystal, and the semilocal search for the defect's structures."]}}